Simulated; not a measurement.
{"series": "Fe on Bi's site in different crystals", "what_changes": "the host, in order of its band gap", "about": "These values are gathered from the members' own records, and the series may have further members that aren't given here. A pair of members is compared in the methods that have both. The methods disagree on it if two put it in opposite orders, each by more than any stated margin, and it's otherwise too close to tell if one is within that margin. Signs are counted likewise. A percentage is null where the mean size is within the margin. Agreement between methods doesn't show that they're right.", "quantities": [{"quantity": "the acceptor level, at which it turns negative, in eV above the valence-band top", "methods_and_checks": ["Each member is one guest atom in a supercell at one k-point, corrected for the cell's size, and usually by a larger cell in r²SCAN, which in narrow gaps has four. With VASP its structures were searched for in PBEsol and relaxed in r²SCAN, with rVV10 where that is named. The hybrids HSE06 and DD-RSH-CAM, in our DFT code, start mainly from those and from each other's, and r²SCAN's levels are set against HSE06's band edges, so the three aren't independent. Spin–orbit coupling is left out. Where an element has several sites, members may be on different ones. A value that isn't settled is left out, and the members' own records have further doubts. On 104 measured levels r²SCAN was 14% of the gap off on average, which passed our mark. It missed on 3d metals on a site and in Ge. On 105 measured levels HSE06 was 13% of the gap off on average, which passed our mark. It missed on 3d metals on a site, on interstitials and in Ge. On 98 measured levels DD-RSH-CAM was 16% of the gap off on average, which passed our mark. It missed on 3d metals on a site, on interstitials, in Ge, on single acceptors, on interstitial hydrogen and on 3d metals. The tests of the method as it's run here weren't blind: the calculation, and our rules for which values count, were refined after results on those cases had been seen, though nothing was fitted to them. In earlier blind tests against measurement, all three passed our mark on hydrogen and missed it on single donors, and r²SCAN passed it on 3d metals and missed it on single acceptors. A level in the gap is never negative, so the tally of signs says nothing here."], "members": [{"member": "BiSbTe3 (P2/m)", "note": "It isn't settled in HSE06 and DD-RSH-CAM.", "r²SCAN+rVV10": 0.17}, {"member": "Bi2Se3 (R-3m)", "r²SCAN+rVV10": 0.59, "HSE06": 0.21, "DD-RSH-CAM": 0.15}, {"member": "Bi2Te3 (R-3m)", "note": "It isn't settled in DD-RSH-CAM.", "r²SCAN+rVV10": 0.38, "HSE06": 0.0}], "agreement": {"margin": 0.05, "all methods": {"on_each_member's_sign": {"agree": 1, "disagree": 0, "too_close_to_tell": 1}, "on_each_pair's_order": {"agree": 1, "disagree": 0}}, "HSE06 against r²SCAN+rVV10": {"on_each_member's_sign": {"agree": 1, "disagree": 0, "too_close_to_tell": 1}, "on_each_pair's_order": {"agree": 1, "disagree": 0}, "mean_difference": -0.38, "mean_absolute_difference_as_percent_of_the_mean_size": 78.4, "mean_absolute_difference_in_changes_between_members_as_percent_of_their_mean_size": 0.0}}}, {"quantity": "formation energy from the elements at 0 K, with the Fermi level in mid-gap, in eV", "methods_and_checks": ["The guest comes from its element at 0 K, and any atom that it replaces returns to its own, so no compound limits their chemical potentials. The Fermi level is in the middle of HSE06's gap, and each method has its own lowest charge there. The elements have r²SCAN's structures and magnetic orders in each method, but for weak moments and moves worth under 0.05 eV, and any change that r²SCAN found in a larger supercell is added in each. Unless it's noted otherwise, the r²SCAN and rev-vdW-DF2 values are VASP's, shifted by our DFT code's difference from it on single points in r²SCAN. The HSE06 value comes from the same code and supercells as its levels, with no dispersion forces. The rev-vdW-DF2 value comes from single points in VASP on r²SCAN's structures and spins, at each charge within 0.5 eV of the lowest in r²SCAN. HSE06's and rev-vdW-DF2's formation energies haven't been checked against measurements."], "members": [{"member": "BiSbTe3 (P2/m)", "r²SCAN+rVV10": 0.97, "rev-vdW-DF2": 1.33}, {"member": "Bi2Se3 (R-3m)", "note": "The charge in mid-gap is 0 in r²SCAN+rVV10, −1 in HSE06, 0 in rev-vdW-DF2. HSE06's value rests on elemental Fe, and a hybrid is poorly suited to a magnetic metal.", "r²SCAN+rVV10": 0.9, "HSE06": 0.01, "rev-vdW-DF2": 1.2}, {"member": "Bi2Te3 (R-3m)", "note": "The charge in mid-gap is −1 in r²SCAN+rVV10, −1 in HSE06, 0 in rev-vdW-DF2. HSE06's value rests on elemental Fe, and a hybrid is poorly suited to a magnetic metal.", "r²SCAN+rVV10": 1.22, "HSE06": 0.17, "rev-vdW-DF2": 1.6}], "agreement": {"margin": 0.1, "all methods": {"on_each_member's_sign": {"agree": 2, "disagree": 0, "too_close_to_tell": 1}, "on_each_pair's_order": {"agree": 2, "disagree": 0, "too_close_to_tell": 1}}, "rev-vdW-DF2 against r²SCAN+rVV10": {"on_each_member's_sign": {"agree": 3, "disagree": 0}, "on_each_pair's_order": {"agree": 2, "disagree": 0, "too_close_to_tell": 1}, "mean_difference": 0.347, "mean_absolute_difference_as_percent_of_the_mean_size": 33.7, "mean_absolute_difference_in_changes_between_members_as_percent_of_their_mean_size": 25.0}, "HSE06 against r²SCAN+rVV10": {"on_each_member's_sign": {"agree": 1, "disagree": 0, "too_close_to_tell": 1}, "on_each_pair's_order": {"agree": 1, "disagree": 0}, "mean_difference": -0.97, "mean_absolute_difference_as_percent_of_the_mean_size": 91.5, "mean_absolute_difference_in_changes_between_members_as_percent_of_their_mean_size": 50.0}}}]}